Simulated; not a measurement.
{"step": "TiNF3* → TiNF2* + F*", "face": "TiN(100)", "about": "Part of a network of reactions for the thermal atomic layer deposition of TiN on itself. The slab was cut from the crystal at rev-vdW-DF2's lattice (a = 4.230 Å), and is 6.4 Å thick, with its lowest 50% of atoms held and N and Ti outermost. In rev-vdW-DF2 it had the lowest surface energy of 6 endings with the film's own formula, of 6 low-index faces that aren't polar, each in its smallest cell. In rev-vdW-DF2's tests of this slab with Cl, CO and an adatom, a finer k-mesh than the energies' moved an energy of adsorption by up to 0.03 eV (1.4%), a wider cell (where the site was the same) by 0.010 eV (0.5%), and more held layers by 0.12 eV (6.2%), where the percentages are of those energies' mean size. Its low work function can bring the program's warning of density in the vacuum, but 7.5 Å more vacuum moved the energies of NH₃, NH₂ and Br by under 0.001 eV (0.1% of their binding). Vibrations are taken on a rigid slab, so by the reduced mass the stretch of a bond to one of its N, other than H's, can be a quarter or more too low.", "method": "Plane-wave PAW DFT in our DFT code. rev-vdW-DF2 made the structures and vibrations, from starts that learned potentials proposed, and r²SCAN+rVV10, optB88-vdW and RPBE are single points on those structures. optB88-vdW is close kin to rev-vdW-DF2, so their agreement shows little, and RPBE has no dispersion, so it binds large fragments too weakly. A star marks what is adsorbed. Each fragment is alone in its cell on a clean face, where a film that grows is crowded and rough. Energies are electronic, with no zero-point energy unless they say so. The slab is Ti48N48, with its lowest 48 atoms held, in a cell of 1.07 nm² by 22.5 Å, with a dipole correction. Its k-mesh is 2×2 shifted for structures and 3×3 for energies, which are extrapolated from a Gaussian smearing of 0.2 eV. Each energy had a search for lower electronic states. rev-vdW-DF2's also tested for a magnet, and the other methods have spin only where it found one. Wavenumbers are with the slab held still, so by the reduced mass the stretch of a bond to one of its atoms is too low, by up to about half where that atom is much the lighter. Reactants and products are each at their lowest found, and apart, from runs that aren't among those timed here. Atoms count as bonded within 1.22 times the sum of their covalent radii plus 0.1 Å, and hollows of different stacking aren't told apart.", "search": "The learned potential PET-MAD began 18 scans and 40 guesses with the bonds half made, and refined the lowest, which it also tried at 24 other places. Another learned potential climbed from 32 copies of the lowest tops. DFT tried 2 of the lowest paths, and a lower one may exist. Moves between sites and conformers are taken to be faster than the step. One calculator jumped between all these structures, which is the likely cause of any warning on its trajectory's energy.", "known_errors": ["Against 15 barriers of small molecules on Ru, Rh, Ir and NiAl, derived from measurements (three are those of functionals that match molecular beams, one of them RPBE), the mean absolute error was 0.41 eV (46% of the mean size) in rev-vdW-DF2, 0.50 (55%) in r²SCAN+rVV10, 0.35 (39%) in optB88-vdW and 0.16 (18%) in RPBE. On average rev-vdW-DF2 put the 7 from the gas 0.56 eV (77%) too low, the 5 splittings on the surface 0.29 eV (31%) too low and the 3 recombinations 0.28 eV (22%) too high. In rev-vdW-DF2, 29 differences between them of over 0.2 eV (0.87 on average) were 58% off, and 86% had the right sign. So rev-vdW-DF2 missed our pass mark (0.2 eV and 25%, with differences under 50% off and 85% right in sign). RPBE met it. Trends between faces are barely tested. No measured case had a halogen, a precursor or a large ligand, or was on Mo or a silicide.", "In all 26 whole reactions that were checked against tabulated enthalpies (of metal halides, carbonyls and RuO₄), all four methods put the way from the gaseous precursor to the film too far uphill, by a mean 1.6 to 1.9 eV a molecule (47% to 57% of the mean size). Their spread doesn't show this error, and how it's shared among the steps is unknown.", "A random 162 steps were searched again on PET-MAD alone, about three times as hard and from another seed. In rev-vdW-DF2 its top was over 0.1 eV lower (about 14% of a typical barrier) in 24, and that much higher in 11. Only 10 of the lower ones were converged saddles that lead to the products, and those were at most 0.5 eV lower.", "As a test of the program alone, VASP made r²SCAN+rVV10 single points on the same structures for 1099 steps of smaller fragments without spin. Its barriers differed from our DFT code's by a mean 0.004 eV (0.6% of their mean size), and by at most 0.03."], "outcome": "The top is a saddle that was converged on DFT's forces, with a negative curvature along its mode. DFT relaxations from its two sides gave the structures before and after it. Those could stop at 0.05 eV/Å, so either may be a shelf and no true minimum.", "top_above_the_reactants_eV": {"rev-vdW-DF2": 1.4, "r²SCAN+rVV10": 1.55, "optB88-vdW": 1.41, "RPBE": 1.33, "range": "0.22 eV, 15% of their mean size (0.15 eV without RPBE)"}, "reaction_energy_eV": {"rev-vdW-DF2": 0.61, "r²SCAN+rVV10": 0.73, "optB88-vdW": 0.62, "RPBE": 0.41, "range": "0.32 eV, 54% of their mean size (0.12 eV without RPBE)", "signs": "agree"}, "rates": {"about": "By transition-state theory, at kT/h over the highest in free energy of the top and the two sides, with no tunnelling, diffusion or count of equivalent paths. Where two fragments meet, a constant is per site, and is to be multiplied by both coverages. The adsorbate's atoms vibrate harmonically on a rigid slab, with imaginary modes and those under 50 cm⁻¹ raised to that, which understates the entropy of what is loosely bound.", "°C": [200, 300, 400], "forward": {"rev-vdW-DF2_zero_point_change_to_the_top_eV": -0.02, "rev-vdW-DF2_prefactor_over_the_top_at_300_°C_per_s": "9.6e+12", "log10_rate_constant_per_s": {"rev-vdW-DF2": [-1.8, 0.9, 2.7], "r²SCAN+rVV10": [-3.3, -0.4, 1.6], "optB88-vdW": [-1.8, 0.8, 2.7], "RPBE": [-0.9, 1.5, 3.3], "range": [2.4, 1.9, 1.7], "range_without_RPBE": [1.5, 1.3, 1.1]}}, "backward": {"rev-vdW-DF2_zero_point_change_to_the_top_eV": -0.01, "rev-vdW-DF2_prefactor_over_the_top_at_300_°C_per_s": "2.4e+12", "log10_rate_constant_per_s": {"rev-vdW-DF2": [4.0, 5.5, 6.5], "r²SCAN+rVV10": [3.7, 5.2, 6.3], "optB88-vdW": [4.1, 5.5, 6.6], "RPBE": [2.7, 4.4, 5.6], "range": [1.4, 1.1, 1.0], "range_without_RPBE": [0.4, 0.3, 0.3]}}}, "in_rev-vdW-DF2": {"apart": {"TiNF3*": "Ti to 1 N and 4 Ti; F to 1 Ti (×3); N to 1 Ti", "TiNF2*": "Ti to 1 N and 4 Ti; F to 1 Ti (×2); N to 1 Ti", "F*": "F to 1 Ti"}, "along_the_path": {"before": {"eV_against_the_top_on_the_structures_mesh": -1.41, "parting_Ti1–F2_Å": 2.12, "bonded": "Ti to 1 N and 4 Ti; F to 1 Ti (×3); N to 1 Ti"}, "top": {"eV_against_the_top_on_the_structures_mesh": 0.0, "parting_Ti1–F2_Å": 3.59, "bonded": "Ti to 1 N and 4 Ti; F to 2 Ti; F to 1 Ti (×2); N to 1 Ti"}, "after": {"eV_against_the_top_on_the_structures_mesh": -0.71, "parting_Ti1–F2_Å": 4.92, "bonded": "Ti to 1 N and 4 Ti; F to 1 Ti (×3); N to 1 Ti"}}, "at_the_top": {"bonds_to_the_slab_Å": {"Ti1–N(s)": [1.96], "Ti1–Ti(s)": [2.75, 3.0, 3.03, 3.24], "F2–Ti(s)": [2.2, 2.23], "F3–Ti(s)": [2.17], "F4–Ti(s)": [2.13], "N5–Ti(s)": [1.88]}, "own_bonds_Å": {"Ti1–F3": 1.95, "Ti1–F4": 1.95, "Ti1–N5": 1.72}, "bader_charge_e": -1.52, "bader_charges_e": {"Ti1": 1.87, "F2": -0.76, "F3": -0.75, "F4": -0.74, "N5": -1.14}, "work_function_eV": {"clean": 3.17, "with_it": 4.13}, "d_band_centre_of_the_bonded_atoms_when_clean_eV": 0.79, "largest_move_of_a_slab_atom_Å": 0.31, "wavenumbers_cm-1": "129i 131 152 157 201 244 247 265 304 313 325 447 520 592 837", "structure_Å": "Ti1 0.00 0.00 2.01; F2 1.69 -3.15 1.69; F3 -1.78 -0.81 2.11; F4 1.95 0.01 2.06; N5 -0.37 1.68 2.00; Ti(s) -2.13 -0.69 -0.03; Ti(s) 0.49 -2.45 -0.05; Ti(s) -0.44 1.96 0.14; Ti(s) 2.17 0.20 -0.05; N(s) 0.02 -0.24 0.07; Ti(s) 2.86 -3.93 -0.01"}}, "run_times": ["a search for a fragment's poses with the learned potential PET-MAD (101 atoms): 580 s on 16 vCPUs (AMD EPYC).", "a search for a step's saddles with the learned potential PET-MAD (101 atoms): 950 s on 16 vCPUs (AMD EPYC).", "rev-vdW-DF2 search for a saddle and its ends in our DFT code, with the learned potential PET-MAD choosing the steps (101 atoms): 916 s on 16 vCPUs (AMD EPYC).", "rev-vdW-DF2 relaxation of a slab in our DFT code (96 atoms): 72 s on 16 vCPUs (Intel Xeon).", "rev-vdW-DF2 single point on a slab in our DFT code, with a search for lower electronic states, 3 runs (96 to 101 atoms): 50 to 317 s each on 16 vCPUs (AMD EPYC, Intel Xeon).", "r²SCAN+rVV10 single point on a slab in our DFT code, with a search for lower electronic states, 2 runs (96 to 101 atoms): 131 to 467 s each on 16 vCPUs (AMD EPYC, Intel Xeon).", "optB88-vdW single point on a slab in our DFT code, with a search for lower electronic states, 2 runs (96 to 101 atoms): 105 to 107 s each on 16 vCPUs (Intel Xeon).", "RPBE single point on a slab in our DFT code, with a search for lower electronic states, 2 runs (96 to 101 atoms): 47 to 80 s each on 16 vCPUs (Intel Xeon).", "searches for saddles and their ends with a learned potential, and not DFT (101 atoms): 25 s on one shared H100.", "rev-vdW-DF2 force constants of an adsorbate by finite differences in our DFT code (101 atoms): 1,053 s on 16 vCPUs (Intel Xeon)."]}